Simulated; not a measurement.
{"material": "amorphous Si₅₈P₁₆Ti₁₅B₁₁ oxide", "nominal_atomic_percent": {"B": 3.64, "O": 66.94, "P": 5.29, "Si": 19.17, "Ti": 4.96}, "how_its_cells_were_made": "The learned potential PET-MAD-S 1.6 cooled 6 melts of about 99 atoms (starting temperature 4300 to 4500 K) at 120 K/ps, with its pressure corrected to DFT's, to 45% of their starting temperature, and then to 300 K in a few ps. VASP, in r²SCAN+rVV10 without spin, then relaxed each glass's atoms and volume at 0 K. Springs kept the hot anions from pairing. So fast a quench leaves more disorder than a real glass has, and the composition may really crystallise or unmix.", "cell": "Number 2 of 6. One cell's values scatter about the glass's.", "atoms_in_the_cell": {"B": 4, "O": 69, "P": 6, "Si": 19, "Ti": 5}, "structure": {"method": "A learned potential's quench, last relaxed in r²SCAN+rVV10 by our DFT code.", "cubic_cell_side_angstrom": 11.459, "positions_angstrom": {"B": [[9.75, 3.85, 3.12], [7.46, 3.41, 8.14], [1.44, 4.29, 9.0], [6.16, 8.92, 7.09]], "O": [[10.65, 9.27, 10.37], [8.99, 2.29, 5.47], [2.22, 7.2, 9.34], [5.21, 10.73, 2.11], [6.68, 4.15, 9.0], [0.57, 1.08, 1.03], [1.46, 3.54, 3.0], [9.37, 8.56, 5.83], [7.01, 2.22, 7.61], [4.91, 0.85, 6.75], [10.37, 9.41, 1.94], [11.44, 4.51, 0.62], [4.73, 2.44, 8.84], [5.26, 1.25, 0.3], [5.99, 3.57, 3.96], [1.86, 6.14, 0.9], [8.71, 3.77, 7.74], [4.7, 7.7, 10.45], [9.57, 0.14, 3.1], [1.67, 4.81, 10.29], [4.26, 5.19, 8.96], [1.42, 9.72, 8.94], [6.79, 0.09, 5.26], [4.61, 10.17, 11.12], [2.19, 2.7, 0.47], [7.32, 9.41, 7.62], [1.82, 0.89, 10.21], [10.38, 6.19, 5.9], [3.45, 7.96, 4.61], [4.55, 10.36, 5.23], [1.06, 8.04, 2.61], [7.52, 1.64, 3.21], [9.59, 11.18, 0.28], [4.97, 9.23, 7.64], [5.5, 6.65, 3.74], [3.12, 5.6, 3.34], [11.35, 9.59, 4.44], [1.85, 8.69, 0.19], [6.67, 3.3, 1.38], [9.48, 11.15, 5.69], [4.72, 1.21, 4.3], [6.27, 0.11, 8.92], [7.92, 6.75, 4.72], [10.17, 7.41, 3.58], [1.37, 0.3, 7.49], [10.89, 0.24, 9.8], [6.69, 8.91, 3.55], [10.97, 3.72, 6.39], [3.51, 7.02, 7.11], [3.42, 3.41, 4.68], [6.7, 9.27, 10.2], [2.23, 9.6, 6.56], [7.8, 10.29, 1.71], [6.03, 8.54, 0.97], [0.03, 6.69, 10.76], [11.28, 9.82, 7.08], [2.93, 0.26, 0.93], [10.57, 4.6, 3.9], [0.83, 3.11, 8.9], [6.04, 8.1, 5.95], [10.36, 1.64, 7.74], [10.28, 2.86, 2.34], [4.28, 2.75, 2.19], [8.43, 4.18, 3.12], [1.93, 5.01, 7.97], [8.72, 10.64, 9.46], [3.6, 7.73, 2.03], [1.32, 5.1, 5.15], [4.89, 3.77, 11.07]], "P": [[1.25, 10.22, 7.52], [5.43, 8.82, 11.0], [1.89, 1.23, 0.21], [9.99, 10.62, 10.36], [0.83, 5.54, 11.36], [5.27, 0.2, 5.36]], "Si": [[5.23, 2.8, 0.85], [2.3, 4.43, 4.06], [9.71, 2.81, 6.83], [4.51, 11.36, 0.78], [3.93, 6.98, 3.45], [7.19, 3.17, 2.91], [11.19, 4.9, 5.35], [10.35, 9.84, 5.71], [4.6, 2.76, 3.79], [5.7, 1.38, 8.08], [11.13, 8.64, 3.13], [6.57, 7.59, 4.49], [6.42, 9.63, 2.14], [2.11, 7.69, 1.44], [3.06, 6.16, 8.38], [9.45, 7.18, 5.01], [7.2, 10.26, 9.01], [9.36, 10.67, 1.84], [5.12, 3.93, 9.47]], "Ti": [[1.01, 8.29, 10.12], [0.42, 1.36, 8.72], [8.5, 0.79, 4.54], [0.5, 2.95, 1.63], [3.81, 8.64, 6.26]]}}, "density": {"method": "The volume that VASP's r²SCAN+rVV10 gave after the learned potential's quench.", "known_error": "It was 4% from the measured density (root mean square) in 45 oxide glasses and dense films.", "g_per_cm3": 2.32}, "thermal_conductivity": {"method": "Calculated by the harmonic theory of Allen and Feldman, in r²SCAN+rVV10 without spin, by our plane-wave PAW DFT code. That relaxed the cell's atoms again at its volume, to 0.003 eV/Å, and found its force constants by perturbation theory, at 500 eV and Γ. They were interpolated to 4×4×4 wavevectors, with the long-ranged forces of the Born charges. A mode's diffusivity sums its couplings to the others by the heat flux, and we gave that sum's delta function a Gaussian's standard deviation of 1.5 meV, which is four spacings of the lower half of the modes. The modes have Bose–Einstein statistics, and the structure is frozen at every temperature. Anharmonicity, the long free paths of sound waves, any electrons' heat and a film's interfaces are left out.", "known_error": "It usually reads low, and it failed its check on films. For about 55 bulk oxide glasses at room temperature, it gave a median 0.8 of the measured value, and 0.65 to 1.1 for eight in ten. About a quarter of those were measured as diffusivities, which we multiplied by our own heat capacities. For 19 oxide and nitride films the median was 0.8 too, but that range was 0.5 to 1.6, and it predicted the changes between one laboratory's films no better than assuming none. In–Zn and In–Ga–Zn oxides read 0.45 to 0.75, and no oxide of Hf or Zr could be checked. Other temperatures are nearly unchecked, and the cold values can be much lower still, as Si₃N₄'s was at 100 K.", "at_300_k_w_per_m_k": 0.752, "along_x_y_and_z_at_300_k_w_per_m_k": [0.823, 0.725, 0.71], "by_temperature_w_per_m_k": {"100 K": 0.392, "150 K": 0.532, "200 K": 0.628, "250 K": 0.699, "300 K": 0.752, "400 K": 0.829, "500 K": 0.878, "600 K": 0.912}}, "dielectric_response": {"method": "Perturbation theory in r²SCAN+rVV10 by our DFT code, on a shifted 2×2×2 mesh, with the ions' part from the harmonic modes at Γ. One soft mode can dominate that part in a cell.", "known_error": "These weren't themselves checked against measurements. In 356 oxide cells both constants were a median 2% above those of a method in VASP, whose static constant erred by about 25% against measured oxides. That one was 1.6 to 1.8 times too high for five of nine films with much La or Zr, and only 0.4 to 0.6 of the four highest measured constants, those of Nb₂O₅, SrTa₂O₆, LaLuO₃ and a bismuth borate.", "electronic_dielectric_constant": 2.42, "static_dielectric_constant": 4.94, "mean_born_charges_e": {"B": 2.27, "O": -1.71, "P": 3.8, "Si": 3.4, "Ti": 4.27}}, "run_times": ["r²SCAN+rVV10 relaxation, perturbation theory with a field and Allen–Feldman sums in our DFT code (103 atoms): 490 s on 16 vCPUs (AMD EPYC)."]}